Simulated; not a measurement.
{"formula": "Ca2Zn4Ga3Si", "space_group": "P-4m2", "property": "optical response and colour of a metal", "method": {"name": "r²SCAN", "program": "dft", "known_error": "In our tests on 21 metals, its reflectance near 633 nm missed the measured one by 4 percentage points in the median, but by 19 to 28 in copper, TiN and AuAl₂, and in an earlier test by 38 in VN."}, "notes": ["The spectrum is that of independent particles, without local fields or spin–orbit coupling. The free electrons' damping isn't calculated, but taken as 0.1 eV. The transitions between bands are smeared by 0.1 eV, and their lifetimes, which would smooth peaks and dips, are left out.", "A reflectance is a flat surface's at normal incidence, and the colour is that of its mirror reflection in daylight. They and ε are means over polarisations. The film is free-standing and has that mean ε, and the sunlight is AM1.5G. The sphere is far smaller than the wavelength, and a value for a range is a mean over photon energy.", "The lowest plasmon is taken as the first energy at which ε₁ rises through zero with an ε₂ under 2, or under 5 if that zero is sharp. The strongest peak of energy loss can lie far higher. Over 8 eV ε₁ often grazes zero, so the plasmon can be many eV wide, and another zero could have counted. Its energy hasn't been tested against measurement."], "values": {"unscreened_plasma_energy_of_free_electrons_eV": 5.57, "least_unscreened_plasma_energy_over_polarisations_eV": 4.25, "polarisation_of_plasmon_and_onset": "across c", "lowest_plasmon_eV": 13.29, "interband_onset_eV": null, "reflectance_percent": {"450 nm": 54, "550 nm": 53, "633 nm": 56, "650 nm": 56}, "permittivity_at_633_nm": {"ε1": 0.12, "ε2": 21}, "interband_ε2": {"0.5 eV": 43, "0.75 eV": 28, "1 eV": 21, "1.25 eV": 14, "1.5 eV": 12, "2 eV": 20, "3 eV": 19, "5 eV": 6.0}, "colour_CIELAB": {"L*": 79, "a*": 0, "b*": 0, "C*": 0}, "sunlight_absorbed_by_an_opaque_piece_percent": 38, "daylight_through_a_10_nm_film_percent": 22, "width_of_hyperbolic_range_eV": 0.0, "absorption_of_a_small_sphere_in_water_um2_per_um3": {"400 to 700 nm": 13, "700 to 1350 nm": 6.9}, "mean_interband_ε2_from_800_to_2500_nm": 21}, "structure": {"cell": {"a": 4.126, "c": 10.883}, "sites": [["Ca", "2g", 0, 0.5, 0.25], ["Zn", "1a", 0, 0, 0], ["Zn", "1b", 0.5, 0.5, 0], ["Zn", "2g", 0, 0.5, 0.6373], ["Ga", "1c", 0.5, 0.5, 0.5], ["Ga", "2g", 0, 0.5, 0.8626], ["Si", "1d", 0, 0, 0.5]], "relaxed_in": "r²SCAN", "starting_structure": "a calculated one from the Alexandria database"}, "ground_state": {"method": "r²SCAN", "program": "dft", "energy_above_hull_meV_per_atom": 47, "magnetic_order": "none"}, "notes_on_the_results": {"notes": ["The free electrons' plasma energy is 5.57 eV (6.1 across c and 4.3 along c). The plasmon is given for light polarised across c, where the crystal conducts best. That polarisation's ε₁ first rises through zero at 1.59 eV, but with an ε₂ of 16 that is too damped to count as a plasmon. The lowest zero that is sharp, or has little loss, is the plasmon at 13.29 eV.", "Up to 8 eV, the mean ε₂ of the transitions between bands has a local peak of 21 at 1.9 eV. For light polarised across c, the ε₂ of the transitions between bands is already over 1 at 0.3 eV, the lowest energy that is looked at, so no onset is given. A clear window, in which it stays under 1 just above the plasmon, is looked for only where the plasmon lies under 5 eV.", "At 633 nm, by axis, ε is −4.2 + 21i across c and 8.8 + 21i along c. Depending on the polarisation, it reflects 58% across c and 50% along c, a contrast of 8 points.", "Between 0.5 and 5 eV, a small sphere of it in water absorbs with its most prominent peak at 1.48 eV, where its cross-section for each volume is 11 μm² per μm³ and ε is −5.6 + 14i for the polarisation that absorbs most. By 5 eV that cross-section has risen further, to 78. The sphere's plasmon needs ε₁ near −3.5 and a small ε₂.", "From 1.79 eV to 2.20 eV, ε₁ is negative for one polarisation and positive for another, and that is the widest of several such stretches. But to count as hyperbolic it has to be larger in size than ε₂ in both, and no such range is 0.05 eV wide. Within that stretch it comes nearest at 2.00 eV, where ε is −4.1 + 20i across c and 8.1 + 22i along c."]}, "run_times": {"this_property": ["r²SCAN single point with independent-particle optics (10 atoms, 324 k-points, 162-point k-mesh for the optics, 122 bands, k·p interpolation between the k-points): 81 s on 4 vCPUs (AMD EPYC)."]}}